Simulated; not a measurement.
{"material": "amorphous Ta₂Ti₂O₉ on 4H-SiC", "family": "amorphous insulators on GaN and silicon carbide", "design": {"channel": "4H-SiC", "host": "Ti", "guest": "Ta", "share": 0.5, "nitrogen": 0}, "what": "one cell of amorphous Ta₂Ti₂O₉", "formula": "Ta16Ti16O72", "method": "Quenched from the melt with the learned potential PET-MAD, which also gave the vibrations, and relaxed with its cell in r²SCAN (our DFT code). The gap with vibrations is from one snapshot, so its difference from the gap at rest is noisy. A gap is at Γ. It passes over one filled level for every 20 anions, and up to as many empty ones that are spread over fewer than ten atoms. The optical permittivity is from r²SCAN in VASP.", "check_against_measurements": {"summary": "Barriers for holes were compared with 18 photoemission values from three groups, mostly of simple oxides on GaN. A change of insulator within one group's values was 0.63 eV off, against 1.03 eV for predicting no change, but among the metal oxides alone it was hardly better than predicting no change. Barriers for electrons failed the same check (1.6 eV off, no better than no change), and oxynitrides, the interface's own dipole and the other properties are unchecked.", "properties": {"barrier for holes": {"bar": "missed, with an error in a change of 0.63 eV, where 0.5 was allowed and predicting no change gives 1.03", "least_change_taken_as_resolved": "0.65 eV"}}, "failed": {"barrier for electrons": "an error in a change of 1.63 eV, against a bar of 0.50 and 1.60 for predicting no change"}}, "known_limit": "Against 12 measured cases on GaN and SiC, ten of this method's conduction edges were within about 0.8 eV, as often high as low. MgO's was about 3 eV too low, and that of an oxide of Al and Ti 1.5 eV too high. So a change in the barrier for electrons between insulators was no better than predicting none.", "caveats": ["By our own rule, a cell is partly crystallised if its cations' strongest Bragg peak is over half a perfect crystal's. Glassy ones have 0.15 to 0.4 of it, and some lie between.", "The hybrid's gaps of these glasses can miss those of real films by about 2 eV either way. Silica's is 9.9 eV against a measured 8.9 (Afanas'ev and Stesmans, 2000), and MgO's barriers on GaN are 2.3 eV for holes and 0.1 for electrons, against a measured 1.2 and 2.8 (Supardan and colleagues, 2019)."], "quench_ps": 13.8, "partly_crystallised": false, "density_g_cm3": 5.449, "optical_permittivity_zz": 4.327, "gap_ev": {"r2scan": 3.52, "hse06": 4.709, "dielectric_dependent_pbe0": 5.293, "dielectric_dependent_pbe0_with_vibrations": 4.952}, "cations": {"Ta": {"anions_around": 5.625, "median_bond_angstrom": 1.949}, "Ti": {"anions_around": 5.312, "median_bond_angstrom": 1.921}}, "largest_force_left_ev_angstrom": 0.043, "structure_from_learned_potential": {"lattice_angstrom": [[11.355, 0.0, 0.0], [0.0, 11.355, 0.0], [0.0, 0.0, 11.355]], "sites_fractional": [["O", 0.5979, 0.3862, 0.4205], ["O", 0.9527, 0.2098, 0.0264], ["Ti", 0.2092, 0.4697, 0.8569], ["O", 0.9905, 0.2519, 0.5396], ["Ta", 0.2821, 0.2393, 0.2438], ["O", 0.3922, 0.2524, 0.3953], ["O", 0.7855, 0.332, 0.657], ["O", 0.9438, 0.604, 0.4038], ["O", 0.5472, 0.563, 0.0077], ["O", 0.3018, 0.4077, 0.2269], ["O", 0.9163, 0.0023, 0.6263], ["O", 0.9856, 0.938, 0.1368], ["Ti", 0.4879, 0.2143, 0.0091], ["O", 0.0215, 0.8121, 0.3492], ["O", 0.6793, 0.5162, 0.7947], ["Ti", 0.7443, 0.0903, 0.3106], ["Ta", 0.9817, 0.2028, 0.371], ["O", 0.4689, 0.8191, 0.3397], ["Ti", 0.3295, 0.55, 0.287], ["O", 0.0461, 0.8427, 0.8075], ["Ti", 0.2119, 0.1607, 0.9435], ["O", 0.1708, 0.6053, 0.2881], ["Ta", 0.6582, 0.5416, 0.4324], ["Ta", 0.8434, 0.1837, 0.6298], ["O", 0.7658, 0.5348, 0.5585], ["Ti", 0.5768, 0.0694, 0.5748], ["O", 0.3519, 0.4705, 0.9106], ["O", 0.0962, 0.7588, 0.5572], ["O", 0.9404, 0.4474, 0.1172], ["O", 0.3776, 0.802, 0.9545], ["O", 0.4334, 0.1269, 0.6065], ["O", 0.6918, 0.7093, 0.381], ["O", 0.137, 0.3218, 0.9119], ["Ta", 0.8951, 0.0548, 0.0657], ["O", 0.8935, 0.129, 0.2392], ["O", 0.4722, 0.4281, 0.7009], ["Ti", 0.9038, 0.505, 0.2674], ["Ta", 0.3209, 0.9008, 0.3234], ["O", 0.36, 0.6565, 0.1564], ["O", 0.6764, 0.2189, 0.2407], ["O", 0.1447, 0.1011, 0.8078], ["Ta", 0.8265, 0.4909, 0.719], ["Ta", 0.0234, 0.6958, 0.8868], ["O", 0.6042, 0.1432, 0.4342], ["Ta", 0.5289, 0.4796, 0.8598], ["O", 0.777, 0.9115, 0.3302], ["O", 0.7392, 0.0168, 0.1031], ["Ta", 0.0177, 0.0072, 0.769], ["O", 0.9324, 0.7446, 0.0078], ["O", 0.8249, 0.144, 0.4478], ["O", 0.8597, 0.4031, 0.8748], ["O", 0.2353, 0.4439, 0.6962], ["Ti", 0.3178, 0.1411, 0.4966], ["Ti", 0.5149, 0.6453, 0.1409], ["O", 0.4013, 0.9337, 0.1541], ["O", 0.3479, 0.5051, 0.4507], ["O", 0.9107, 0.685, 0.211], ["O", 0.5954, 0.9156, 0.5284], ["O", 0.5386, 0.6087, 0.5331], ["Ti", 0.0989, 0.6522, 0.4218], ["O", 0.5151, 0.5628, 0.2805], ["O", 0.1992, 0.8622, 0.213], ["O", 0.3085, 0.6793, 0.6268], ["Ti", 0.6185, 0.8575, 0.3847], ["Ta", 0.568, 0.9523, 0.1181], ["O", 0.0376, 0.0399, 0.4124], ["O", 0.2011, 0.65, 0.8319], ["O", 0.0642, 0.5247, 0.9353], ["O", 0.9192, 0.0006, 0.9126], ["O", 0.3597, 0.202, 0.9176], ["Ti", 0.266, 0.869, 0.0577], ["O", 0.5975, 0.7923, 0.1133], ["Ta", 0.9778, 0.3727, 0.9773], ["Ta", 0.006, 0.9074, 0.5087], ["O", 0.9324, 0.1673, 0.7638], ["Ta", 0.4037, 0.5435, 0.5999], ["O", 0.6953, 0.1103, 0.669], ["Ta", 0.1134, 0.3766, 0.5935], ["O", 0.5418, 0.0638, 0.9953], ["O", 0.3166, 0.9635, 0.491], ["O", 0.7513, 0.5094, 0.2893], ["Ti", 0.8582, 0.761, 0.3582], ["O", 0.1205, 0.4944, 0.4874], ["O", 0.1422, 0.7578, 0.0301], ["Ti", 0.2478, 0.8378, 0.5804], ["O", 0.9933, 0.4314, 0.6892], ["O", 0.1283, 0.9561, 0.6243], ["O", 0.8703, 0.8087, 0.5124], ["O", 0.2557, 0.7733, 0.4172], ["O", 0.5907, 0.998, 0.2754], ["O", 0.4699, 0.6363, 0.7782], ["O", 0.5647, 0.3295, 0.9314], ["Ta", 0.3431, 0.7357, 0.8083], ["O", 0.2073, 0.202, 0.1056], ["O", 0.9331, 0.3585, 0.3336], ["Ti", 0.0293, 0.7851, 0.1518], ["O", 0.4526, 0.2343, 0.1713], ["O", 0.1405, 0.2464, 0.3347], ["O", 0.2182, 0.001, 0.9951], ["O", 0.2161, 0.2352, 0.5683], ["O", 0.329, 0.8741, 0.7218], ["O", 0.2997, 0.0755, 0.3157], ["Ti", 0.5513, 0.2614, 0.334], ["O", 0.9091, 0.6286, 0.7796]]}, "structure_after_r2scan": {"lattice_angstrom": [[11.592, -0.006, 0.087], [-0.006, 11.068, 0.013], [0.087, 0.013, 11.432]], "sites_fractional": [["O", 0.5956, 0.3952, 0.4317], ["O", 0.958, 0.2052, 0.0345], ["Ti", 0.21, 0.4631, 0.8517], ["O", 0.9911, 0.2498, 0.5387], ["Ta", 0.2819, 0.2422, 0.2434], ["O", 0.3922, 0.2606, 0.3929], ["O", 0.7919, 0.3336, 0.6606], ["O", 0.9398, 0.6006, 0.4039], ["O", 0.5308, 0.5704, 0.9895], ["O", 0.2875, 0.4151, 0.2255], ["O", 0.9187, 0.9996, 0.6304], ["O", 0.9909, 0.937, 0.1431], ["Ti", 0.4807, 0.2167, 0.0093], ["O", 0.0196, 0.8106, 0.3499], ["O", 0.6795, 0.513, 0.7967], ["Ti", 0.7414, 0.0965, 0.3164], ["Ta", 0.9821, 0.2003, 0.3709], ["O", 0.4688, 0.8166, 0.3443], ["Ti", 0.3238, 0.5602, 0.2818], ["O", 0.0501, 0.8417, 0.8105], ["Ti", 0.2173, 0.1512, 0.9457], ["O", 0.1561, 0.6146, 0.2751], ["Ta", 0.6757, 0.5442, 0.4509], ["Ta", 0.8456, 0.1811, 0.6313], ["O", 0.7753, 0.5434, 0.5744], ["Ti", 0.5785, 0.0754, 0.5768], ["O", 0.351, 0.4639, 0.8993], ["O", 0.0964, 0.7548, 0.5535], ["O", 0.9419, 0.4487, 0.1181], ["O", 0.382, 0.7914, 0.9508], ["O", 0.4354, 0.1311, 0.6066], ["O", 0.6949, 0.7093, 0.3847], ["O", 0.1388, 0.3162, 0.9164], ["Ta", 0.8957, 0.0486, 0.0703], ["O", 0.888, 0.128, 0.2435], ["O", 0.4722, 0.4244, 0.6898], ["Ti", 0.8993, 0.5055, 0.2686], ["Ta", 0.322, 0.8992, 0.3221], ["O", 0.3474, 0.6817, 0.1565], ["O", 0.6724, 0.2268, 0.2449], ["O", 0.1454, 0.099, 0.811], ["Ta", 0.8325, 0.4907, 0.7336], ["Ta", 0.0295, 0.6953, 0.8944], ["O", 0.6033, 0.1511, 0.4366], ["Ta", 0.5264, 0.4772, 0.8475], ["O", 0.7719, 0.9161, 0.3331], ["O", 0.7398, 0.0114, 0.1015], ["Ta", 0.0185, 0.0089, 0.7715], ["O", 0.9404, 0.7443, 0.0162], ["O", 0.8236, 0.1466, 0.4511], ["O", 0.8646, 0.399, 0.8805], ["O", 0.2329, 0.4375, 0.6924], ["Ti", 0.3241, 0.1425, 0.4963], ["Ti", 0.4982, 0.65, 0.1232], ["O", 0.4055, 0.9299, 0.1571], ["O", 0.3506, 0.5162, 0.4422], ["O", 0.9052, 0.6885, 0.2142], ["O", 0.5911, 0.9183, 0.5292], ["O", 0.543, 0.6153, 0.5277], ["Ti", 0.093, 0.6496, 0.4147], ["O", 0.491, 0.5502, 0.2474], ["O", 0.2004, 0.8681, 0.2147], ["O", 0.308, 0.6775, 0.6241], ["Ti", 0.6129, 0.8572, 0.3867], ["Ta", 0.5712, 0.9543, 0.1214], ["O", 0.0365, 0.0362, 0.4125], ["O", 0.2028, 0.649, 0.8306], ["O", 0.068, 0.521, 0.935], ["O", 0.9231, 0.9981, 0.9172], ["O", 0.3604, 0.1962, 0.9127], ["Ti", 0.2748, 0.8548, 0.063], ["O", 0.5971, 0.7897, 0.1144], ["Ta", 0.9822, 0.3699, 0.9816], ["Ta", 0.0061, 0.9037, 0.5119], ["O", 0.933, 0.1687, 0.7657], ["Ta", 0.4091, 0.5463, 0.5911], ["O", 0.6977, 0.1102, 0.6688], ["Ta", 0.1124, 0.3748, 0.5911], ["O", 0.5422, 0.0666, 0.9993], ["O", 0.3165, 0.9616, 0.4912], ["O", 0.7498, 0.5049, 0.3007], ["Ti", 0.8557, 0.7683, 0.3555], ["O", 0.1238, 0.4904, 0.4802], ["O", 0.1459, 0.751, 0.0347], ["Ti", 0.2447, 0.8371, 0.5794], ["O", 0.9959, 0.4353, 0.6866], ["O", 0.1262, 0.956, 0.6249], ["O", 0.8701, 0.8094, 0.5115], ["O", 0.2564, 0.7678, 0.4143], ["O", 0.5899, 0.0002, 0.2782], ["O", 0.4698, 0.6363, 0.7629], ["O", 0.5602, 0.3288, 0.9266], ["Ta", 0.3428, 0.7339, 0.8037], ["O", 0.2162, 0.1963, 0.1059], ["O", 0.9345, 0.3593, 0.334], ["Ti", 0.0363, 0.7802, 0.1586], ["O", 0.4497, 0.2426, 0.1698], ["O", 0.1366, 0.2427, 0.3271], ["O", 0.2307, 0.9891, 0.9933], ["O", 0.2148, 0.2304, 0.562], ["O", 0.321, 0.876, 0.7213], ["O", 0.3059, 0.0776, 0.3187], ["Ti", 0.5498, 0.274, 0.3369], ["O", 0.9121, 0.6304, 0.7922]]}, "run_times": ["r²SCAN and HSE06 on the channel's crystal in our DFT code (8 atoms): 8 s on 16 vCPUs (Intel Xeon).", "melt, quench and vibrations of the glass with PET-MAD, 6 runs (104 atoms): 1,567 to 2,513 s each on 4 vCPUs (AMD EPYC).", "r²SCAN relaxation of the glass in our DFT code, 6 runs (104 atoms): 155 to 322 s each on 16 vCPUs (AMD EPYC, Intel Xeon).", "levels of the glass in our DFT code, once with HSE06 and twice with dielectric-dependent PBE0, 6 runs (104 atoms): 269 to 443 s each on 16 vCPUs (AMD EPYC, Intel Xeon).", "melt and quench of the insulator on the channel with PET-MAD, 10 runs (271 atoms): 1,381 to 6,287 s each on 16 vCPUs (AMD EPYC).", "r²SCAN relaxation of the stack in our DFT code, 10 runs (367 atoms): 197 to 466 s each on 16 vCPUs (AMD EPYC, Intel Xeon)."]}